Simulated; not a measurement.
{"formula": "MnWO4", "space_group": "P2/c", "property": "the thermal expansion, the Grüneisen parameter, and the volume and bulk modulus when warm", "method": {"name": "quasi-harmonic phonons, starting from the crystal as relaxed in r²SCAN+U (U = 1.7 eV on Mn and 3 eV on W)", "program": "The DFT code; the learned potential PET-OMat", "settings": {"functional": "r2SCAN+U", "axes": false}, "run_in": "r²SCAN+U", "by_quantity": ["bulk modulus: r²SCAN+U, Reuss's bound at 300 K", "Grüneisen parameter: r²SCAN+U, quasi-harmonic to first order, at 300 K", "heat capacity: r²SCAN+U, quasi-harmonic to first order, at constant pressure, with the electrons' part, if any, at 300 K", "linear thermal expansion: r²SCAN+U, quasi-harmonic to first order, at 300 K; a mean over directions", "mean linear thermal expansion: r²SCAN+U, quasi-harmonic to first order; a mean over directions"], "in_general": "Phonons at a few wavevectors are calculated with the crystal pulled and pushed, after relaxing it in the chosen functional. Grüneisen's relation gives the expansion, at the volume of 0 K. Further anharmonicity and magnetic disorder are left out. For 50 simple crystals at 300 K, PBEsol and r²SCAN were typically 5–10% off measurement, and one time in ten a quarter off (Adachi, 2009; Corruccini and Gniewek, 1961; others). The DFT code gives the forces and stresses. Our own scripts take the compliance and the phonons by finite differences, and sum over the modes. Learned potentials, on structures that they relaxed, usually guide the choice of wavevectors and swelling.", "caveats": ["Learned potentials only chose its wavevectors and screened its stability.", "This first-order formula was chosen here over the full quasi-harmonic one because it matched measured expansions better, and this crystal may have been among those compared."]}, "structure": {"cell": {"a": 4.824, "b": 5.771, "c": 5, "beta": 91.1}, "sites": [["Mn", "2e", 0, 0.1816, 0.25], ["W", "2f", 0.5, 0.6799, 0.25], ["O", "4g", 0.2483, 0.1263, 0.6048], ["O", "4g", 0.2898, 0.3969, 0.0578]], "relaxed_in": "r²SCAN+U (U = 1.7 eV on Mn and 3 eV on W)", "starting_structure": "a measured one from the Crystallography Open Database"}, "values": {"mean_linear_thermal_expansion_at_300_K_by_r²SCAN+U_in_10⁻⁶/K": 7.5, "mean_linear_thermal_expansion_from_300_to_1000_K_by_r²SCAN+U_in_10⁻⁶/K": 8.6, "mean_Grüneisen_parameter_at_300_K_by_r²SCAN+U": 1.13, "thermal_pressure_coefficient_at_300_K_by_r²SCAN+U_in_MPa/K": 3.02, "Reuss_bulk_modulus_at_300_K_by_r²SCAN+U_in_GPa": "131.8 (and 138.4 at 0 K without vibrations)", "heat_capacity_at_constant_pressure_at_300_K_by_r²SCAN+U_in_J/(K·mol_of_atoms)": 18.9, "volume_at_300_K_with_vibrations_by_r²SCAN+U_in_Å³_per_atom": "11.71 (and 11.60 without them)", "mean_linear_thermal_expansion_at_300_K_in_the_full_quasi-harmonic_approximation_by_r²SCAN+U_in_10⁻⁶/K": 7.8, "share_of_the_positive_part_of_the_expansion_at_300_K_that_modes_with_a_negative_Grüneisen_parameter_cancel_by_r²SCAN+U_in_%": 0}, "notes_on_the_results": {"notes": ["Thermal expansion, quasi-harmonic to first order, in the DFT code with r²SCAN+U. The phonons are frozen waves at one special wavevector, in a supercell of 48 atoms, with the crystal pulled and pushed by up to 0.8%. The wavevectors were chosen by the learned potential PET-OMat, which gives 6.8 × 10⁻⁶/K for the mean coefficient, on a structure that the potential relaxed and DFT didn't. In our tests such a set typically missed a denser one's mean coefficient by 1%, and one time in ten by 4%.", "At 300 K the mean linear coefficient is 7.5 × 10⁻⁶/K. The mean coefficient is 3.6 at 100 K, 6.3 at 200 K, 8.1 at 400 K, 8.5 at 500 K, 8.8 at 700 K, 9.0 at 1000 K and 9.1 at 1300 K, and averages 8.6 from 300 to 1000 K. The modes and the stiffness are kept as at 0 K, so a real crystal's coefficient usually rises further when hot.", "At 300 K the coefficient is the mean Grüneisen parameter, 1.13, times the heat capacity, 2.67 J/(K cm³), over three times the bulk modulus, 134.4 GPa by Reuss's bound, all at the volume that zero-point motion gives at 0 K. The first two multiply to the thermal pressure coefficient, by which the pressure rises at fixed volume: 3.02 MPa/K. The full quasi-harmonic approximation, which lets the crystal soften as it swells and here, as a simplification, takes each frequency as a straight line in the strain, gives 7.8 × 10⁻⁶/K, and in insulators tends to overshoot.", "The lowest third of the modes, at 151 cm⁻¹ on average and with 41% of their kinetic energy on Mn, have a Grüneisen parameter of 1.47, and add 4.1 × 10⁻⁶/K to the mean coefficient. For the middle third (316 cm⁻¹, 85% on O) those are 0.94 and 2.3, and for the highest (658 cm⁻¹, 95% on O) 0.80 and 1.1. In our test, a finer set of wavevectors typically moved such a parameter by under 0.1, but by up to 0.4, and a frequency by up to 6%. No mode at these wavevectors has a negative Grüneisen parameter.", "Zero-point motion changes the static crystal's volume by +0.61%, and warming to 300 K by a further +0.41%, which makes 11.71 Å³ per atom. That takes the bulk modulus from the static crystal's 138.4 GPa to 131.8. The heat capacity at 300 K is 18.7 J/(K·mol of atoms) at constant volume, and 18.9 at constant pressure.", "The calculated modes' frequencies follow, in cm⁻¹ at the volume of 0 K, with each one's Grüneisen parameter under an even pressure in brackets. At q = (1/4, 1/2, −1/2): 86 (0.24), 97 (1.78), 101 (0.72), 125 (1.33), 128 (2.60), 137 (1.79), 156 (2.02), 157 (1.18), 197 (2.45), 203 (1.30), 209 (0.97), 218 (1.31), 221 (0.88), 252 (1.80), 265 (0.43), 269 (0.88), 293 (0.92), 298 (1.38), 330 (0.41), 334 (0.78), 365 (0.79), 373 (0.89), 393 (0.99), 404 (1.04), 453 (1.19), 458 (1.28), 525 (0.80), 529 (0.77), 607 (0.77), 638 (0.70), 682 (0.68), 718 (0.63), 752 (0.57), 808 (0.59), 851 (0.36), 873 (0.40). Here q is in the reciprocal axes of the conventional cell.", "In DFT the crystal is stable at the wavevectors that were calculated, near the volume that zero-point motion gives it, and hasn't been tested elsewhere. It is stable throughout the zone in the learned potential PET-OMat, on a structure that the potential relaxed and DFT didn't. Left out are defects, melting and other changes of phase, and any anharmonicity beyond the modes' shift with strain. The spins keep their order at 0 K, so what its loss does to the volume, which makes Invar and other magnets shrink, is left out too."], "on_the_method": {"caveats": ["The wavevectors were chosen by the learned potential PET-OMat, which gives 6.8 × 10⁻⁶/K for the mean coefficient, on a structure that the potential relaxed and DFT didn't. In our tests such a set typically missed a denser one's mean coefficient by 1%, and one time in ten by 4%.", "For the middle third (316 cm⁻¹, 85% on O) those are 0.94 and 2.3, and for the highest (658 cm⁻¹, 95% on O) 0.80 and 1.1. In our test, a finer set of wavevectors typically moved such a parameter by under 0.1, but by up to 0.4, and a frequency by up to 6%."]}}, "run_times": {"this_calculation": ["The learned potential PET-OMat, relaxation, and quasi-harmonic phonons in supercells (12-atom unit cell): 63 s on 4 vCPUs (AMD EPYC).", "r²SCAN+U single point, 46 runs (spin-polarised): from 15 s (24 atoms, 80 k-points) to 6.4 min (48 atoms, 36 k-points) on 16 vCPUs, summing to 77 min.", "Together these used 21 vCPU-hours."]}}